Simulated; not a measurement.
{"material": "amorphous Sb₂₄Ge₂₀Se₃₀Te₂₆", "family": "selector and phase-change alloys", "design": {"base": "Ge", "second": "Se", "second_percent": 30, "third": "Sb", "third_percent": 24, "fourth": "Te", "fourth_percent": 26}, "nominal_atomic_percent": {"Ge": 20.0, "Sb": 24.0, "Se": 30.0, "Te": 26.0}, "method": "One cell of this glass, which learned potentials quenched from the melt and DFT then relaxed. One cell's values scatter about the glass's. The melts were cooled under a load, which was chosen to bring six trial glasses near their measured densities. So fast a quench leaves more disorder than a real glass has, and the composition may really crystallise or unmix. The cells were relaxed in r²SCAN+rVV10 at one k-point, without spin, first by VASP and then more tightly by our DFT code, which moved this cell's atoms by up to 1.34 Å. The density, the neighbours, the spectrum and HSE06's levels are our DFT code's, of the cells as it left them. The moduli, the formation energy and any dielectric constant are VASP's, of the cells as VASP had left them. A cell counts as relaxed if no force is over 0.15 eV/Å. A learned potential proposes how the ions follow a strain or a field, and directions in which it slides are pinned. That can leave one cell's modulus a fifth too high. The moduli are Voigt's averages, an upper bound. Neighbours are counted within 0.4 Å of the sum of their covalent radii but not across four-membered rings, and their means are over the atoms. The mean bond length averages each kind of bond's median. The formation energy is from the elements' crystals and molecules, whose runs had their own cutoff and k-meshes, with no correction. The electrons' responses are plain r²SCAN's. The spectrum is our DFT code's, of independent electrons on a 2×2×2 mesh, with the empty bands raised by HSE06's shift. Tauc's line is fitted where α is 100,000 to 400,000 per cm. The index is at 1550 nm, from that spectrum alone. The index leaves out the defects' absorption, below the Tauc gap or under 0.25 eV in r²SCAN. From that cut up to the foot of the range of Tauc's fit, or to 0.2 eV above the cut if that is higher, ε₂ is capped by a curve of Tauc's form, (1 − cut/E)², which is scaled to meet the spectrum there, so that ε₂ falls to zero with no step. That shape is a choice. The cut, and the share of ε₂ that the cap keeps, are the whole glass's. A nearly gapless cell's index can be a fifth from the others'. In plain r²SCAN this cell's gap is 0.37 eV at Γ, but 0.30 eV on the spectrum's mesh, so a gap at Γ overstates its band gap.", "check_against_measurements": {"summary": "Against measurements on chalcogenide films and glasses, this method's mean error, and its root-mean-square error in a change, were: density 3% low and 4% (32 cases, and 1 with no value); Young's modulus 14% low and 20% (32 cases); index 7% high and 11% (18 cases); dielectric constant κ 4% high and 24% (8 cases, and 2 with no value); Tauc gap 22% low and 29% (27 cases). Over amorphous materials of all sorts, they were 1% high and 2% for 50 bond lengths, and 1% high and 13% for 53 coordination numbers. Between like materials the Tauc gap did no better than predicting no change. There were too few cases to judge dielectric constant κ. No formation energy or thermal conductivity was compared. The check didn't have the cap on the spectrum, or our DFT code's relaxation, spectra and levels, so the errors with those are untested.", "properties": {"density": {"bar": "met", "least_change_taken_as_resolved": "10%"}, "Young's modulus": {"bar": "missed, with an error in a change of 20%, against a bar of 13% and 44% for predicting no change", "least_change_taken_as_resolved": "22%"}, "refractive index": {"bar": "missed, with an error in a change of 11%, against a bar of 3.5% and 22% for predicting no change", "least_change_taken_as_resolved": "13%"}, "mean bond length": {"bar": "missed, with an error in a change of 2.7% among films, against a bar of 2% and 22% for predicting no change", "least_change_taken_as_resolved": "4%"}, "mean coordination number": {"bar": "missed, with an error in a change of 13% (15% among films), against a bar of 10% and 69% for predicting no change", "least_change_taken_as_resolved": "17%"}}, "failed": {"Tauc gap, between like materials": "an error in a change of 29%, against a bar of 9% and 24% for predicting no change"}}, "atoms_in_the_cell": {"Ge": 20, "Sb": 24, "Se": 30, "Te": 26}, "density_g_per_cm3": 5.3, "youngs_modulus_gpa": null, "mean_coordination": 2.68, "mean_bond_length_angstrom": 2.649, "formation_energy_ev_per_atom": -0.062, "refractive_index": 3.921, "tauc_gap_ev": 0.844, "bulk_modulus_gpa": null, "shear_modulus_gpa": null, "hse06_gap_between_levels_at_gamma_ev": 0.549, "failures": ["It gave no response to a field. The electrons didn't reach self-consistency."], "structure_from_the_learned_potential": {"cubic_cell_side_angstrom": 14.584, "positions_angstrom": {"Ge": [[9.961, 14.351, 8.251], [9.87, 11.096, 7.786], [8.43, 3.196, 6.824], [13.086, 2.917, 12.487], [11.642, 5.887, 12.226], [1.704, 2.071, 2.645], [8.884, 7.746, 10.741], [5.462, 4.201, 13.952], [0.299, 13.772, 4.853], [3.782, 9.799, 4.969], [0.533, 11.082, 9.489], [12.767, 8.224, 11.73], [11.706, 9.587, 13.737], [8.346, 13.891, 2.363], [8.615, 10.195, 0.905], [3.719, 11.206, 7.985], [1.638, 8.835, 10.404], [5.109, 4.373, 8.114], [3.356, 6.263, 1.39], [7.098, 6.45, 1.62]], "Sb": [[0.755, 8.569, 2.733], [13.97, 6.745, 0.953], [5.962, 9.716, 8.624], [3.356, 6.371, 7.611], [1.139, 2.322, 12.541], [12.905, 14.233, 10.352], [2.813, 13.759, 0.868], [7.388, 11.427, 11.214], [1.392, 4.637, 8.901], [7.88, 2.787, 1.84], [12.555, 10.757, 5.028], [11.247, 4.818, 5.425], [3.65, 13.502, 12.075], [13.788, 1.781, 1.645], [11.776, 12.832, 1.158], [11.747, 8.011, 7.375], [5.242, 9.913, 0.241], [10.19, 2.961, 10.032], [4.109, 7.506, 13.668], [0.556, 5.214, 4.972], [8.036, 13.649, 12.964], [6.843, 12.01, 5.267], [4.375, 2.93, 11.186], [0.944, 10.981, 13.521]], "Se": [[10.606, 11.834, 13.633], [13.771, 11.576, 11.546], [8.134, 9.257, 12.486], [12.539, 4.258, 10.477], [10.954, 8.789, 10.085], [0.327, 11.509, 4.118], [11.807, 0.888, 12.38], [9.721, 4.733, 8.167], [0.534, 14.124, 7.091], [6.639, 6.484, 13.831], [1.302, 8.433, 12.903], [10.479, 13.112, 6.336], [10.109, 13.091, 10.232], [11.912, 4.273, 14.055], [6.486, 4.314, 6.125], [0.577, 1.217, 10.287], [2.237, 4.674, 11.411], [2.306, 14.44, 3.495], [11.707, 1.437, 8.456], [2.274, 3.294, 4.605], [7.63, 7.398, 8.845], [6.23, 4.482, 10.273], [12.842, 10.364, 7.623], [9.833, 2.623, 5.006], [13.59, 10.342, 0.616], [7.368, 2.724, 13.893], [7.367, 12.031, 7.782], [5.785, 8.844, 6.203], [2.753, 7.062, 3.56], [9.287, 5.672, 11.893]], "Te": [[7.148, 0.185, 4.477], [4.56, 10.863, 12.015], [6.423, 13.283, 0.672], [6.825, 8.776, 2.711], [1.369, 4.768, 0.578], [14.512, 7.075, 9.405], [10.109, 0.857, 1.214], [12.977, 8.0, 4.46], [13.463, 3.713, 6.702], [12.761, 0.364, 3.824], [10.557, 8.403, 1.189], [3.65, 1.919, 0.89], [7.743, 1.176, 8.314], [2.901, 10.627, 1.585], [2.467, 13.138, 9.405], [4.021, 7.668, 10.042], [0.197, 14.234, 14.428], [5.294, 4.611, 2.264], [3.736, 2.154, 8.462], [9.332, 5.195, 1.958], [9.595, 9.018, 5.885], [6.043, 0.059, 11.083], [13.077, 4.681, 3.002], [1.928, 9.589, 6.983], [9.739, 11.719, 2.948], [4.104, 12.521, 5.718]]}}, "structure_relaxed_by_dft": {"cubic_cell_side_angstrom": 14.663, "positions_angstrom": {"Ge": [[9.831, 14.478, 8.422], [9.692, 11.244, 8.143], [8.435, 3.144, 7.032], [13.079, 2.895, 12.693], [11.7, 6.11, 12.575], [1.751, 1.863, 3.246], [8.837, 7.676, 10.877], [5.209, 4.076, 14.305], [14.655, 13.765, 5.062], [4.23, 9.136, 4.797], [0.736, 12.028, 8.524], [13.976, 9.675, 11.146], [12.493, 10.005, 13.388], [8.529, 13.968, 2.439], [9.182, 10.357, 0.077], [3.994, 11.199, 7.478], [1.374, 9.057, 9.212], [5.214, 4.458, 8.313], [3.266, 6.329, 1.521], [7.056, 6.516, 1.612]], "Sb": [[0.333, 8.613, 2.587], [13.891, 6.473, 0.912], [5.874, 9.527, 8.656], [3.412, 6.258, 7.585], [1.048, 2.157, 12.669], [12.932, 14.298, 10.432], [3.238, 13.885, 0.692], [7.127, 11.512, 11.34], [1.437, 4.519, 8.84], [7.89, 2.871, 2.095], [12.345, 10.762, 5.303], [11.317, 4.699, 5.91], [3.531, 13.857, 12.34], [14.096, 1.941, 1.865], [11.907, 13.132, 1.125], [11.461, 8.046, 7.871], [5.441, 9.982, 0.157], [10.364, 2.966, 10.338], [4.114, 7.598, 13.873], [0.446, 5.273, 5.181], [8.017, 13.559, 13.202], [7.467, 12.137, 5.35], [4.26, 3.015, 11.348], [1.429, 10.927, 13.847]], "Se": [[10.889, 11.9, 13.484], [0.0, 12.116, 11.147], [7.805, 9.209, 12.525], [12.665, 4.175, 10.66], [10.814, 8.874, 10.32], [0.06, 11.554, 4.265], [11.801, 0.879, 12.468], [9.843, 4.684, 8.323], [14.228, 14.058, 7.376], [6.453, 6.365, 13.91], [1.073, 8.645, 12.715], [10.359, 13.131, 6.552], [9.962, 13.237, 10.406], [11.748, 4.112, 14.218], [6.618, 4.46, 6.358], [0.534, 1.1, 10.39], [2.135, 4.676, 11.37], [2.158, 14.463, 4.327], [11.596, 1.442, 8.559], [2.388, 3.572, 4.782], [7.554, 7.237, 9.007], [6.12, 4.667, 10.539], [12.975, 10.165, 7.842], [9.836, 2.631, 5.197], [13.89, 10.758, 0.601], [7.158, 2.665, 14.294], [7.228, 12.116, 7.883], [5.964, 8.337, 6.361], [2.252, 7.04, 3.589], [9.331, 5.64, 12.043]], "Te": [[7.316, 0.227, 4.57], [4.319, 11.146, 12.085], [6.482, 13.201, 0.887], [6.972, 8.912, 2.471], [1.411, 4.76, 0.47], [14.512, 6.843, 9.095], [10.123, 0.979, 1.186], [12.708, 8.165, 4.255], [13.581, 3.25, 6.542], [12.702, 0.331, 3.74], [10.965, 8.286, 0.07], [3.749, 1.845, 1.53], [7.585, 1.138, 8.398], [2.982, 10.362, 1.548], [3.117, 13.261, 8.768], [3.708, 7.793, 9.892], [0.437, 14.516, 14.645], [5.245, 4.747, 2.45], [4.0, 2.159, 8.602], [9.294, 5.341, 2.082], [9.586, 9.244, 6.124], [6.061, 0.102, 11.527], [13.183, 4.746, 3.153], [1.992, 9.685, 6.567], [10.069, 11.747, 2.713], [4.609, 11.901, 4.965]]}}, "structure_as_vasp_had_left_it": {"cubic_cell_side_angstrom": 14.652, "positions_angstrom": {"Ge": [[9.972, 14.537, 8.32], [9.803, 11.369, 7.864], [8.506, 3.198, 6.984], [13.16, 2.874, 12.704], [11.827, 6.039, 12.491], [1.741, 2.012, 2.877], [8.867, 7.744, 10.798], [5.398, 4.146, 14.126], [0.227, 13.918, 4.968], [3.87, 9.739, 4.881], [0.559, 10.923, 9.203], [12.998, 8.831, 11.515], [11.988, 9.776, 13.668], [8.377, 13.935, 2.474], [8.813, 10.199, 0.678], [3.684, 11.159, 7.971], [1.629, 8.691, 10.186], [5.247, 4.373, 8.251], [3.33, 6.414, 1.397], [7.104, 6.49, 1.6]], "Sb": [[0.545, 8.672, 2.628], [13.959, 6.603, 0.95], [6.025, 9.738, 8.596], [3.493, 6.287, 7.582], [1.16, 2.001, 12.769], [12.886, 14.352, 10.446], [3.197, 13.821, 0.649], [7.233, 11.45, 11.29], [1.567, 4.51, 8.887], [7.845, 2.789, 2.072], [12.56, 10.898, 5.101], [11.38, 4.688, 5.796], [3.52, 14.013, 12.28], [13.965, 1.936, 1.711], [11.755, 12.926, 1.183], [11.537, 8.212, 7.662], [5.292, 9.962, 14.557], [10.38, 3.035, 10.33], [4.142, 7.485, 13.628], [0.616, 5.286, 5.105], [8.053, 13.535, 13.15], [6.851, 12.064, 5.288], [4.427, 2.984, 11.372], [1.107, 10.887, 13.338]], "Se": [[10.739, 11.871, 13.616], [13.801, 11.302, 11.298], [7.916, 9.197, 12.506], [12.724, 4.26, 10.684], [10.747, 9.152, 10.169], [0.282, 11.643, 4.23], [11.708, 0.96, 12.424], [9.956, 4.723, 8.25], [0.304, 14.161, 7.269], [6.638, 6.419, 13.861], [1.282, 8.345, 12.67], [10.462, 13.331, 6.374], [10.047, 13.23, 10.267], [11.803, 4.168, 14.188], [6.637, 4.414, 6.266], [0.501, 1.163, 10.402], [2.306, 4.632, 11.402], [2.228, 14.517, 3.743], [11.801, 1.458, 8.629], [2.428, 3.466, 4.65], [7.697, 7.354, 8.851], [6.328, 4.522, 10.408], [12.821, 10.484, 7.748], [9.926, 2.552, 5.206], [13.859, 10.481, 0.423], [7.311, 2.683, 14.197], [7.29, 12.238, 7.795], [5.906, 8.9, 6.154], [2.541, 7.182, 3.549], [9.447, 5.705, 11.916]], "Te": [[7.067, 0.193, 4.542], [4.414, 11.148, 11.973], [6.424, 13.154, 0.785], [6.942, 8.883, 2.504], [1.432, 4.858, 0.407], [14.609, 6.856, 9.24], [10.054, 0.915, 1.264], [12.983, 8.176, 4.442], [13.695, 3.389, 6.587], [12.795, 0.435, 3.765], [10.677, 8.241, 0.661], [3.612, 1.979, 1.034], [7.776, 1.266, 8.518], [2.867, 10.601, 1.218], [2.322, 13.035, 9.409], [4.117, 7.68, 9.949], [0.344, 14.357, 14.525], [5.216, 4.774, 2.336], [4.007, 2.083, 8.596], [9.284, 5.219, 2.214], [9.626, 9.279, 5.939], [6.111, 0.084, 11.441], [13.271, 4.77, 3.112], [1.969, 9.465, 6.84], [9.866, 11.712, 2.886], [4.061, 12.454, 5.671]]}}, "notes_on_the_results": {"why_null": "Values of youngs_modulus_gpa, bulk_modulus_gpa and shear_modulus_gpa that aren't known to be sound are left out."}, "run_times": ["melt and quench on a learned NEP in LAMMPS, and an anneal on PET-MAD-S 1.6, 6 runs (100 atoms): 1,027 to 1,486 s each on 4 vCPUs (AMD EPYC).", "r²SCAN+rVV10 relaxation in our DFT code, 6 runs (100 atoms): 86 to 232 s each on 8 vCPUs (AMD EPYC, Intel Xeon).", "r²SCAN optical spectrum and HSE06 levels in our DFT code, 6 runs (100 atoms): 122 to 170 s each on 16 vCPUs (AMD EPYC)."]}